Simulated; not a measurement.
{"material": "amorphous SiO₂/largely crystalline HfO₂ with an oxide layer of Tl, at 3.6×10¹⁴ cations/cm²", "family": "thinner and thicker dipole layers between amorphous silica and largely crystalline hafnia", "design": {"dopant": "Tl", "codopant": null, "share": 50, "cations": 4}, "added_cations_1e14_per_cm2": {"Tl": 3.63}, "method": "Learned potentials made this structure. NEP89 quenched the two films, and PET-MAD relaxed them, and then, with every mass set to 25 u, melted the middle of the stack at 5000 K, held it at 3200 K for 4.5 ps, cooled it to 1400 K in 9 ps and then to 100 K, and relaxed it. r²SCAN at 500 eV (PAW, Γ point, dipole correction) then relaxed it for up to 12 steps, towards 0.12 eV/Å. Atoms tagged 0 stayed where the potentials put them, and those tagged 2 moved as one body. The undoped stacks' and crystalline oxides' values were calculated beforehand in the DFT code, with the same PAW files. A threshold shift is the vacuum step of a blank, which is the same stack with a layer of HfO₂, less this stack's. The blank's layer has as many cations as this one. What HSE06 adds to the blank is taken from a blank with eight. No cell was tested for whether bonds still join the silica to the hafnia.", "check_against_measurements": "At this dose the method failed its check. With La, Al and Y, mean shifts from the blank were 0.165 V off, where predicting no shift gives 0.166, though the three came out in the measured order. From the stack with no layer, which wasn't the check's zero, they were 0.05 V off. The measured values were interpolated or scaled from other doses, and the other elements and quantities are unchecked at this one. No measured shift was compared for Tl.", "limits": "There is no silicon channel, gate metal or fixed charge, and the layer was put at the interface by hand. The potentials have no explicit long-range electrostatics. PET-MAD's energies favour large dipoles more than r²SCAN's do, so it probably exaggerates differences between layers. The slab's free faces can set its gap. The melt's height is fixed by an assumed volume for each oxide, which the added thickness mostly repeats.", "note": "This is one small glass. Its step scatters from glass to glass by 0.6 to 1.2 V, depending on the layer, so only the mean of many is a prediction. A state's shares are as the DFT code divides it among the atoms, and another division would give other shares.", "zero_of_the_shifts": "The blank only adds HfO₂ to HfO₂, which should shift nothing, yet its vacuum step lies 0.21 ± 0.05 V from that of the stack with no layer, for an unknown cause. So the zero of these shifts is unsure by about that much, and those from the blank were mostly more negative than the measured ones.", "threshold_shift_of_all_cells_V": {"mean": -0.675, "standard_error": 0.078, "cells": 127, "mean_from_the_stack_with_no_layer": -0.463}, "r2SCAN": {"vacuum_step_hafnia_less_silica_eV": -1.276, "slab_gap_eV": 3.958, "highest_filled_state_shares": {"O": 0.65, "Si": 0.04, "Hf": 0.0, "Tl": 0.31}, "lowest_empty_state_shares": {"O": 0.42, "Si": 0.0, "Hf": 0.58, "Tl": 0.0}, "threshold_shift_V": 0.762, "largest_force_left_eV_per_angstrom": 0.092, "dopants": {"Tl": {"effective_coordination_number": 3.78, "oxygen_bond_angstrom": 2.668, "share_of_its_oxygens_on_Si": 0.81, "share_of_its_oxygens_on_Hf": 0.38}}, "Si_O_Si_bridges": 42, "oxygens_on_one_Si": 12, "O_O_bonds": 0}, "structure_from_the_learned_potentials": {"cell_angstrom": [10.5, 10.5, 28.0], "elements": "O O O Si O O Si O O Si Si Si O O Si Si O Si O Si O Si Si Si O O Si O Si O O O Si Si O O Si O O Si O O Si O O O O O O O O O O Si O Si Si O O Si O O O O O O O O Si O O O O Hf Hf O O O O O O O O Hf Hf O O Hf O O O Hf O O O O Hf Hf O O O O Hf O Hf O O O Hf O Hf Hf O O O O O Hf Hf Hf O O O Hf Hf O O Hf O Hf O O O Hf O Hf O O O O Hf O Hf O Tl O Tl Tl Tl O", "tags": "011011110011110001000010000011011101011110111101000011001110011110001010212112212221211212111111112222111222212212111221122122111222221121122211111111", "positions_angstrom": [[9.99, 1.163, 5.512], [8.99, 1.138, 9.413], [4.242, 7.908, 13.965], [6.334, 0.602, 7.302], [10.121, 8.298, 9.503], [7.116, 5.684, 12.65], [8.508, 2.297, 10.454], [10.398, 9.44, 11.798], [8.33, 4.993, 8.004], [7.31, 4.896, 9.268], [0.082, 1.65, 9.394], [5.0, 8.52, 10.248], [8.004, 9.485, 10.736], [0.766, 0.531, 13.6], [10.016, 8.405, 7.892], [2.273, 7.023, 7.122], [2.165, 5.665, 6.224], [7.256, 6.759, 11.518], [5.89, 4.426, 8.588], [10.462, 2.546, 6.301], [2.137, 4.033, 8.293], [7.879, 7.685, 6.078], [2.909, 4.926, 11.828], [8.198, 4.75, 6.388], [9.816, 9.944, 7.392], [5.176, 10.099, 6.75], [4.969, 8.501, 6.972], [7.59, 0.715, 6.283], [9.927, 3.648, 15.948], [7.324, 6.282, 9.966], [8.616, 7.689, 7.516], [3.252, 3.81, 12.917], [0.872, 1.369, 14.981], [9.361, 8.655, 10.88], [2.608, 6.528, 8.647], [7.776, 3.728, 10.284], [9.007, 10.452, 6.067], [10.091, 2.422, 14.922], [3.873, 4.972, 10.459], [6.945, 0.066, 10.264], [0.675, 0.297, 16.222], [3.49, 7.952, 6.527], [3.239, 7.86, 12.672], [8.792, 7.372, 11.705], [2.056, 8.854, 13.093], [0.433, 3.522, 17.244], [8.546, 9.016, 5.315], [10.084, 2.69, 10.732], [6.987, 0.029, 8.667], [0.841, 7.789, 7.171], [8.214, 6.169, 5.545], [1.482, 3.083, 5.94], [3.627, 8.314, 11.127], [4.368, 6.97, 15.35], [6.249, 7.796, 6.234], [5.566, 3.624, 7.189], [2.539, 5.11, 9.451], [6.006, 7.766, 11.288], [1.355, 0.83, 9.729], [2.477, 4.132, 6.708], [10.492, 2.224, 7.884], [7.242, 1.447, 11.112], [5.405, 10.09, 10.532], [10.226, 8.699, 14.368], [2.707, 6.34, 12.585], [5.664, 2.043, 7.502], [4.088, 3.887, 6.561], [4.992, 8.235, 8.561], [0.578, 9.461, 13.247], [6.736, 4.058, 6.141], [1.571, 4.872, 10.785], [9.41, 3.754, 5.958], [3.519, 0.501, 20.671], [8.302, 0.326, 18.395], [2.106, 5.758, 21.156], [2.212, 2.223, 15.024], [8.464, 10.459, 16.436], [8.727, 2.259, 22.636], [8.729, 9.255, 22.637], [8.363, 7.705, 17.008], [0.991, 0.508, 20.871], [6.242, 4.01, 20.871], [0.67, 9.259, 22.683], [1.186, 5.538, 17.132], [10.023, 0.508, 22.263], [5.274, 2.559, 15.508], [0.511, 7.457, 17.24], [2.108, 9.258, 21.156], [8.465, 3.521, 16.744], [8.728, 5.76, 22.638], [6.255, 0.657, 17.641], [4.071, 4.432, 18.516], [7.637, 2.378, 18.98], [4.845, 2.532, 18.602], [2.328, 5.806, 18.93], [3.116, 0.414, 17.304], [9.381, 7.315, 18.689], [1.284, 0.515, 18.257], [8.771, 7.502, 20.679], [3.477, 9.256, 22.629], [8.771, 0.503, 20.68], [0.669, 2.259, 22.684], [9.824, 9.014, 16.286], [2.155, 2.068, 19.126], [3.669, 3.6, 15.02], [6.243, 0.51, 20.871], [3.518, 4.005, 20.673], [0.99, 4.008, 20.868], [4.771, 7.508, 22.258], [7.611, 6.142, 19.014], [7.359, 9.259, 21.164], [2.106, 2.259, 21.156], [7.471, 9.061, 19.073], [5.917, 2.258, 22.684], [10.176, 5.451, 18.601], [5.669, 7.529, 16.151], [5.732, 4.545, 17.412], [4.77, 0.507, 22.256], [10.023, 4.008, 22.262], [6.385, 2.766, 17.191], [9.995, 1.599, 18.576], [0.992, 7.507, 20.87], [6.244, 7.51, 20.873], [9.391, 3.494, 18.691], [4.771, 4.008, 22.257], [5.918, 5.758, 22.685], [4.426, 5.45, 14.842], [3.257, 7.695, 18.442], [4.804, 6.369, 18.714], [7.358, 2.259, 21.163], [3.476, 2.256, 22.627], [3.478, 5.759, 22.628], [0.671, 5.757, 22.683], [10.023, 7.507, 22.262], [2.139, 9.287, 19.089], [6.386, 7.501, 18.053], [3.52, 7.504, 20.672], [10.427, 5.103, 15.45], [10.001, 9.494, 18.39], [8.768, 4.006, 20.68], [7.358, 5.759, 21.165], [5.917, 9.26, 22.684], [4.44, 0.518, 18.635], [2.934, 4.339, 16.816], [2.853, 1.067, 11.482], [3.091, 7.13, 16.442], [6.408, 3.529, 13.023], [6.151, 10.135, 15.181], [9.947, 5.112, 12.699], [4.854, 8.932, 18.495]]}, "structure_after_r2SCAN": {"cell_angstrom": [10.5, 10.5, 28.0], "elements": "O O O Si O O Si O O Si Si Si O O Si Si O Si O Si O Si Si Si O O Si O Si O O O Si Si O O Si O O Si O O Si O O O O O O O O O O Si O Si Si O O Si O O O O O O O O Si O O O O Hf Hf O O O O O O O O Hf Hf O O Hf O O O Hf O O O O Hf Hf O O O O Hf O Hf O O O Hf O Hf Hf O O O O O Hf Hf Hf O O O Hf Hf O O Hf O Hf O O O Hf O Hf O O O O Hf O Hf O Tl O Tl Tl Tl O", "tags": "011011110011110001000010000011011101011110111101000011001110011110001010212112212221211212111111112222111222212212111221122122111222221121122211111111", "positions_angstrom": [[9.99, 1.163, 5.512], [9.027, 1.074, 9.421], [3.977, 8.173, 13.802], [6.334, 0.602, 7.302], [10.098, 8.274, 9.509], [7.043, 5.61, 12.578], [8.521, 2.251, 10.434], [10.148, 9.666, 11.692], [8.33, 4.993, 8.004], [7.31, 4.896, 9.268], [0.096, 1.642, 9.391], [4.938, 8.532, 10.225], [7.85, 9.344, 10.626], [0.534, 0.849, 13.434], [10.016, 8.405, 7.892], [2.273, 7.023, 7.122], [2.165, 5.665, 6.224], [7.179, 6.762, 11.516], [5.89, 4.426, 8.588], [10.462, 2.546, 6.301], [2.137, 4.033, 8.293], [7.879, 7.685, 6.078], [2.584, 5.154, 11.812], [8.198, 4.75, 6.388], [9.816, 9.944, 7.392], [5.176, 10.099, 6.75], [4.969, 8.501, 6.972], [7.59, 0.715, 6.283], [9.585, 3.97, 15.761], [7.322, 6.281, 9.967], [8.616, 7.689, 7.516], [2.826, 4.053, 12.926], [0.567, 1.69, 14.823], [9.262, 8.649, 10.845], [2.608, 6.528, 8.647], [7.761, 3.67, 10.23], [9.007, 10.452, 6.067], [9.775, 2.734, 14.738], [3.693, 5.044, 10.553], [6.897, 0.046, 10.257], [0.343, 0.625, 16.057], [3.49, 7.952, 6.527], [2.987, 8.096, 12.517], [8.718, 7.392, 11.738], [1.887, 9.222, 12.842], [0.082, 3.852, 17.061], [8.546, 9.016, 5.315], [10.088, 2.682, 10.7], [6.987, 0.029, 8.667], [0.841, 7.789, 7.171], [8.214, 6.169, 5.545], [1.482, 3.083, 5.94], [3.501, 8.414, 10.99], [4.068, 7.255, 15.193], [6.249, 7.796, 6.234], [5.566, 3.624, 7.189], [2.45, 5.136, 9.44], [5.864, 7.692, 11.274], [1.4, 0.863, 9.723], [2.477, 4.132, 6.708], [10.492, 2.224, 7.884], [7.283, 1.39, 11.13], [5.357, 10.1, 10.531], [10.095, 8.995, 14.246], [2.345, 6.611, 12.472], [5.664, 2.043, 7.502], [4.088, 3.887, 6.561], [4.992, 8.235, 8.561], [0.395, 9.767, 13.103], [6.736, 4.058, 6.141], [1.352, 5.033, 10.671], [9.41, 3.754, 5.958], [3.174, 0.863, 20.477], [7.963, 0.67, 18.177], [1.761, 6.12, 20.962], [1.896, 2.534, 14.964], [8.143, 10.777, 16.228], [8.382, 2.621, 22.442], [8.384, 9.617, 22.443], [8.047, 8.044, 16.838], [0.646, 0.87, 20.677], [5.897, 4.372, 20.677], [0.324, 9.621, 22.489], [0.834, 5.869, 16.961], [9.678, 0.87, 22.069], [5.02, 2.847, 15.271], [0.196, 7.799, 17.077], [1.762, 9.62, 20.963], [8.124, 3.851, 16.548], [8.383, 6.122, 22.444], [5.926, 1.006, 17.432], [3.726, 4.777, 18.347], [7.293, 2.741, 18.785], [4.519, 2.88, 18.42], [1.984, 6.16, 18.752], [2.801, 0.774, 17.128], [9.056, 7.665, 18.51], [0.953, 0.879, 18.082], [8.425, 7.864, 20.485], [3.132, 9.618, 22.435], [8.426, 0.865, 20.486], [0.323, 2.621, 22.49], [9.52, 9.343, 16.113], [1.803, 2.444, 18.935], [3.371, 3.893, 14.95], [5.898, 0.872, 20.677], [3.172, 4.367, 20.479], [0.644, 4.37, 20.674], [4.425, 7.87, 22.064], [7.275, 6.486, 18.832], [7.014, 9.621, 20.97], [1.76, 2.621, 20.962], [7.14, 9.418, 18.882], [5.571, 2.62, 22.49], [9.837, 5.789, 18.422], [5.372, 7.82, 15.976], [5.336, 4.874, 17.16], [4.425, 0.869, 22.063], [9.678, 4.369, 22.068], [6.056, 3.121, 16.996], [9.645, 1.94, 18.381], [0.647, 7.869, 20.676], [5.899, 7.872, 20.679], [9.048, 3.839, 18.506], [4.425, 4.37, 22.063], [5.572, 6.12, 22.491], [4.091, 5.739, 14.679], [2.921, 8.043, 18.252], [4.47, 6.709, 18.53], [7.012, 2.621, 20.969], [3.13, 2.618, 22.433], [3.132, 6.121, 22.434], [0.325, 6.119, 22.489], [9.678, 7.869, 22.068], [1.808, 9.642, 18.897], [6.06, 7.846, 17.873], [3.174, 7.866, 20.478], [10.093, 5.423, 15.264], [9.666, 9.839, 18.197], [8.423, 4.368, 20.486], [7.013, 6.121, 20.971], [5.572, 9.622, 22.49], [4.127, 0.858, 18.452], [2.573, 4.673, 16.678], [2.881, 1.226, 11.44], [2.787, 7.465, 16.256], [5.774, 3.616, 12.499], [5.776, 10.5, 14.978], [9.711, 5.056, 12.597], [4.522, 9.269, 18.296]]}, "run_times": ["melt and quench of 2 cells with the learned potential PET-MAD, 64 runs (150 atoms): 1,851 to 4,333 s each on 4 vCPUs (AMD EPYC, Intel Xeon).", "r²SCAN relaxation, 127 runs (150 atoms): 107 to 1,980 s each on 16 vCPUs (AMD EPYC, Intel Xeon).", "HSE06 single point, 4 runs (150 atoms): 478 to 861 s each on 16 vCPUs (AMD EPYC, Intel Xeon)."]}